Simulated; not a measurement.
{"formula": "Sr2SnGeTe4", "space_group": "P2/m", "property": "surface energy and band edges", "of": {"face": "(1 1 1)", "termination": "Sr2SnGeTe4, with Sr2SnGeTe4 at 3.22 Å beneath it as cut"}, "method": {"name": "r²SCAN+rVV10 on a slab, with HSE06 for the band edges that are marked so", "program": "dft", "known_error": "In our tests on ten faces, ionisation energies were on average 0.4 eV off in HSE06 and 0.8 in r²SCAN, and up to 1.1 and 1.7 too low (MgO), and seven faces' affinities 0.3 and 0.4 eV off on average, and up to 0.9 and 1.2; the surface energy is untested."}, "notes": ["The cut breaks 4.8 Sr–Te (3.27 to 3.35 Å), 2.4 Ge–Te (3.10 Å) and 2.4 Sn–Te (3.17 Å) bonds per nm², for the two new faces together.", "The slab is bare and stoichiometric. A learned potential (PET-OMat) chose its cut and starting positions, from which r²SCAN+rVV10 relaxed it, with its middle held. A reconstruction may have been missed.", "The remaining notes are on the crystal's structure and ground state.", "The gap in r²SCAN+rVV10 is typically 20 to 30% too narrow, by our tests.", "With spin–orbit coupling a gap in r²SCAN+rVV10 is usually too narrow, so it needn't be nearer the real one than the gap without."], "values": {"surface_energy_J_per_m2": 0.34, "ionisation_energy_eV": 4.22, "electron_affinity_eV": 2.8, "ionisation_energy_hse06_eV": 4.38, "electron_affinity_hse06_eV": 2.69, "gap_at_face_eV": 1.42, "tensile_surface_stress_averaged_over_directions_N_per_m": 0.0, "outer_atoms_move_out_from_slab_middle_A": {"Te": {"least": -0.07, "greatest": 0.07}, "Sr": {"least": -0.1, "greatest": 0.02}, "Sn": -0.12, "Ge": -0.29}}, "structure": {"cell": {"a": 7.858, "b": 4.532, "c": 7.94, "beta": 109.21}, "sites": [["Sr", "1a", 0, 0, 0], ["Sr", "1e", 0.5, 0.5, 0], ["Sn", "1f", 0, 0.5, 0.5], ["Ge", "1g", 0.5, 0, 0.5], ["Te", "2m", 0.2525, 0, 0.7331], ["Te", "2n", 0.2655, 0.5, 0.2727]], "relaxed_in": "r²SCAN+rVV10", "starting_structure": "a calculated one from the Alexandria database", "slab": {"atoms": 48, "thickness_A": 19.3, "surface_cell": {"a": 9.07, "b": 9.14, "gamma": 90.0}}}, "ground_state": {"method": "r²SCAN+rVV10", "program": "dft", "energy_above_hull_meV_per_atom": 102, "magnetic_order": "none"}, "notes_on_the_results": {"notes": ["The values leave out spin–orbit coupling, which takes the crystal's gap from 1.42 to 1.29 eV, and can move both band edges."]}, "run_times": {"this_property": ["The learned potential PET-OMat, first guess at the structure, which DFT may not use (8 atoms): 9 s on 4 vCPUs (Intel Xeon).", "The learned potential PET-OMat, screening and relaxations of candidate slabs, 3 runs (at most 128 atoms): from 48 s (1 face) to 3.2 min (14 faces) on 16 vCPUs (AMD EPYC), summing to 5.0 min.", "r²SCAN+rVV10 relaxation in a fixed cell, 6 runs (cell with vacuum): from 12 s (16 atoms, 8 k-points, 4 steps) to 74 s (48 atoms, 6 k-points, 5 steps) on 16 vCPUs (Intel Xeon), summing to 4.5 min.", "r²SCAN+rVV10 single point, 8 runs (cell with vacuum): from 16 s (24 atoms, 15 k-points) to 66 s (48 atoms, 9 k-points) on 16 vCPUs (Intel Xeon), summing to 4.4 min.", "r²SCAN+rVV10 single point, 5 runs: from 16 s (8 atoms, 60 k-points) to 51 s (16 atoms, 15 k-points, cell with vacuum) on 4 vCPUs (Intel Xeon), summing to 2.3 min.", "r²SCAN+rVV10 single point with band energies, 3 runs (cell with vacuum): from 58 s (24 atoms, 15 k-points, bands at 18 k-points) to 2.4 min (48 atoms, 9 k-points, bands at 14 k-points) on 16 vCPUs (Intel Xeon), summing to 4.9 min.", "r²SCAN+rVV10 single point with band energies, 2 runs (8 atoms, bands at 1 k-point): 14 s (45 k-points) and 16 s (54 k-points) on 4 vCPUs (Intel Xeon).", "HSE06 single point with band energies (8 atoms, 54 k-points, bands at 4 k-points): 31 s on 16 vCPUs (Intel Xeon).", "HSE06 single point, 3 runs (cell with vacuum): from 35 s (16 atoms, 6 k-points) to 90 s (32 atoms, 4 k-points) on 16 vCPUs (Intel Xeon), summing to 3.2 min.", "Together these used 6.2 vCPU-hours.", "These runs were for 3 cuts of its faces together."]}}